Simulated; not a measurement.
{"formula": "BiNiTe", "space_group": "P3m1", "property": "electric field gradients and quadrupole couplings", "method": {"name": "r²SCAN+rVV10", "program": "our DFT code", "known_error": "In our tests on 74 crystals, 83 quadrupole couplings of various elements lay typically 10% from the measured ones, and within 25% four times in five, though small ones can be far off."}, "notes": ["The gradients are for atoms at rest. Vzz is the tensor's principal value of largest size. A coupling is the size of eQVzz/h, for the isotope's tabulated quadrupole moment Q (Stone, IAEA, INDC(NDS)-0833, 2021, and for Bi arXiv:2503.19488). The gradients are calculated with harder PAW data than usual, which can change the gradients at elements other than Bi by about a tenth.", "Spin–orbit coupling is left out, which can move the gradients at and beside Bi and Te. In our tests it moved some heavy elements' by next to nothing, and Bi's in Bi₂Se₃ by over half.", "The gradient at Ni is less sure than the known error says. In our repeats of gradients over 0.3 × 10²¹ V/m² that passed our other checks, our DFT code's and VASP's sizes differed by over a quarter at 17 of 48 sites of Ni and 12 of 44 of Ir, against 4% of all others."], "caution": "Some of these results are doubtful; see the notes after them.", "values": {"sites": {"Bi": {"Vzz_1e21_V_per_m2": 29.5, "asymmetry": 0.0, "Vzz_axis": "along c", "isotope": "209Bi", "quadrupole_coupling_size_MHz": 301, "highest_NQR_line_MHz": 50.1}, "Ni": {"Vzz_1e21_V_per_m2": 0.69, "asymmetry": 0.0, "isotope": "61Ni", "quadrupole_coupling_size_MHz": 2.71, "highest_NQR_line_MHz": 1.36}, "Te": {"Vzz_1e21_V_per_m2": 9.47, "asymmetry": 0.0}}}, "structure": {"cell": {"a": 3.913, "c": 5.333}, "sites": [["Bi", "1a", 0, 0, 0], ["Ni", "1b", "1/3", "2/3", 0.264], ["Te", "1c", "2/3", "1/3", 0.4791]], "relaxed_in": "r²SCAN+rVV10", "starting_structure": "a calculated one from the Alexandria database"}, "ground_state": {"method": "r²SCAN+rVV10", "program": "our DFT code", "energy_above_hull_meV_per_atom": 0, "magnetic_order": "none"}, "notes_on_the_results": {"notes": ["By Löwdin's projections, Bi's p orbital along the axis of Vzz holds 0.96 electrons, and the two across it 1.08 each on average. These counts move charge from anions to cations, so they compare only between sites with like neighbours, and to about 0.03 electron. In our tests an imbalance of under 0.2 electron followed the gradient poorly.", "At Ni and Te, a coarser mesh of k-points may change the gradient by up to a quarter, or by 0.04 × 10²¹ V/m² where it is small."]}, "run_times": {"this_property": ["Our DFT code, r²SCAN+rVV10 single point with electric field gradients, 2 runs (3 atoms, 800 eV cutoff): 35 s (6,480 k-points) and 1.7 min (17,661 k-points) on 16 vCPUs (AMD EPYC).", "Our DFT code, r²SCAN+rVV10 single point (3 atoms, 3,757 k-points): 38 s on 4 vCPUs (AMD EPYC).", "Together these used 39 vCPU-minutes."]}}